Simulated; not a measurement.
{"formula": "BaTi4O9", "space_group": "Pmmn", "property": "core-level binding energy in X-ray photoemission", "of": {"line": "Ba 3d5/2"}, "method": {"name": "HSE06 without the valence electrons' spin–orbit coupling, with a core electron taken out of one atom in a supercell of 112 atoms, and the valence electrons relaxed (ΔSCF)", "program": "dft", "known_error": "In our tests without moments, this calculation in HSE06 put 15 measured lines of elements past Ti too low by 0.4 to 2.8 eV, and in our runs it put the 3d lines of Ba and Cs about 5 eV below estimates that add r²SCAN's shift to the metal's measured line, so only differences between one element's crystals should be set against measurements."}, "notes": ["The hole leaves the supercell charged. The DFT code adds 0.33 eV for its periodic images, with the electrons' permittivity of 5.0 to 5.3 that it gives in r²SCAN.", "Counted from the valence band's top, an energy tells as much of that top as of the atom's charge, and a spectrum that is counted from the Fermi level would lie higher.", "The energies are the calculation's own, with no measured line to set their scale. In the supercell, the DFT code's search for a lower state of the electrons was off. Satellites, vibrations and surfaces are left out.", "The remaining notes are on the crystal's structure and ground state.", "In a wide-gap oxide of Ti, V, Nb, Ta, Mo or W, the gap in r²SCAN is typically 0 to 15% below the measured edge of absorption, by our tests."], "structure": {"origin_choice": 2, "cell": {"a": 3.786, "b": 14.571, "c": 6.323}, "sites": [["Ba", "2a", 0.25, 0.25, 0.2118], ["Ti", "4e", 0.25, 0.538, 0.695], ["Ti", "4e", 0.25, 0.6284, 0.248], ["O", "2b", 0.25, 0.75, 0.1604], ["O", "4e", 0.25, 0.0104, 0.3485], ["O", "4e", 0.25, 0.0994, 0.7593], ["O", "4e", 0.25, 0.5956, 0.938], ["O", "4e", 0.25, 0.6511, 0.5431]], "relaxed_in": "r²SCAN", "starting_structure": "a calculated one from the Materials Project"}, "values": {"binding_energy_from_the_valence_band_top_eV": 773.76, "counted_from": "the valence band's top"}, "ground_state": {"method": "r²SCAN", "program": "dft", "energy_above_hull_meV_per_atom": 9, "magnetic_order": "none"}, "notes_on_the_results": {"notes": ["The same calculation in plain r²SCAN gives 777.36 eV. Part of that difference is the core's own, and alike in all of the element's crystals."]}, "run_times": {"this_property": ["HSE06 single point (28 atoms, 16 k-points): 20 s on 16 vCPUs (AMD EPYC).", "r²SCAN DFPT permittivity and Born charges with their ground state (28 atoms, 24 k-points, 24-point k-mesh for the density and further k-points of its own for the field's response): 24 s on 16 vCPUs (AMD EPYC).", "pydefect, image-charge correction: 2 s on 4 vCPUs (Intel Xeon).", "HSE06 ΔSCF core-level binding energy from a ground state and a spin-polarised core-hole run (112 atoms, 4 k-points): 47 min on 32 vCPUs (AMD EPYC).", "r²SCAN single point (28 atoms, 16 k-points): 6 s on 4 vCPUs (AMD EPYC).", "r²SCAN ΔSCF core-level binding energy from a ground state and a spin-polarised core-hole run (112 atoms, 4 k-points): 2.2 min on 16 vCPUs (AMD EPYC).", "Together these used 26 vCPU-hours."]}}